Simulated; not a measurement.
{"formula": "EuBi2", "space_group": "I4_1/amd", "property": "orbital make-up of the electronic states", "method": {"name": "r²SCAN+rVV10, with Löwdin's projections of the states", "program": "our DFT code", "known_error": "In our tests on 61 crystals, our DFT code and VASP agreed within 0.05 eV on a centre and 1 point on a share nine times in ten, but another choice of orbitals often changes a share by 10 to 60% of itself, and typically moves a centre by 0.1 eV, or by 0.3 for an early metal's d and 0.7 for a metal's p."}, "notes": ["Our DFT code projects the states on free atoms' orbitals, made orthogonal by Löwdin's method, and our own script averages over energy, so counts and shares are approximate.", "A shell's centre is the mean energy of the middle 80% of its filled states, over all its element's atoms, and its marks are the means around their 10% and 90% points. Its count includes its share of the bonds, so a formally empty shell has one too.", "Energies are from the Fermi level, and states are counted down to −12 eV, or −17 for Eu 5d, Bi 6s and Bi 6p. A shell may have gaps between its marks, so its centre is a mean and needn't be a level. Weight in a distant band can pull a mark far out, and the centre too.", "Densities of states are of both spins, and are converged to about 5%, except beside narrow peaks and in dips. Those at the Fermi level are averaged over about 0.1 eV, so beside a steep edge they take in its tail.", "The rest of the states lies in shells that aren't named, such as most elements' outer s, or in no orbital, as between the atoms. Most metals' empty p shells aren't projected on, so their neighbours' counts and shares take in part of that weight.", "The d shell of Eu is wide enough to take in part of the neighbours' states, so its weight in the filled states and at the Fermi level can be too high.", "These states are calculated without spin–orbit coupling, which would split Bi 6p and Eu 4f.", "The remaining notes are on the crystal's structure and ground state.", "A real form can lie above another if it is made at high pressure or temperature. DFT can also misrank two forms, as r²SCAN puts rutile above anatase, and hcp Co above bcc.", "r²SCAN puts Eu's filled 4f levels too high, which narrows the gap of a compound of divalent Eu or closes it, and its volume can be 5% too small."], "caution": "The crystal's structure or ground state is in some doubt; see the notes after the results.", "structure": {"origin_choice": 2, "cell": {"a": 4.675, "c": 34.303}, "sites": [["Eu", "8e", 0, 0.25, 0.3016], ["Bi", "8e", 0, 0.25, 0.1229], ["Bi", "8e", 0, 0.25, 0.7817]], "relaxed_in": "r²SCAN+rVV10", "starting_structure": "a calculated one from the Materials Project"}, "values": {"filled_shells": {"Eu 5d": {"electrons_per_atom": 1.7, "centre_eV": null, "lower_mark_eV": null, "upper_mark_eV": -0.7}, "Eu 4f": {"electrons_per_atom": 6.8, "centre_eV": -0.49, "lower_mark_eV": -0.6, "upper_mark_eV": -0.4}, "Bi 6s": {"electrons_per_atom": 1.7, "centre_eV": -10.92, "lower_mark_eV": -12.2, "upper_mark_eV": -7.4}, "Bi 6p": {"electrons_per_atom": 3.2, "centre_eV": -2.57, "lower_mark_eV": -5.0, "upper_mark_eV": -0.8}}, "states_at_the_fermi_level_per_eV_per_atom": 0.47, "mean_states_per_eV_per_atom_in_ranges_from_the_fermi_level": {"−1.5 to 0 eV": 1.98, "−0.3 to 0 eV": 0.59, "0 to 0.3 eV": 0.47, "0 to 1.5 eV": 0.5}, "shares_at_the_fermi_level_percent": {"Bi 6p": 50, "Eu 4f": 30, "Eu 5d": 14, "Bi 6s": 4, "the rest": 3}, "states_at_the_fermi_level_per_eV_per_atom_of_its_element": {"Eu 5d": 0.2, "Eu 4f": 0.42, "Bi 6s": 0.026, "Bi 6p": 0.35}}, "ground_state": {"method": "r²SCAN+rVV10", "program": "our DFT code", "energy_above_hull_meV_per_atom": 9, "magnetic_order": "antiferromagnetic"}, "notes_on_the_results": {"notes": ["Part of Eu 5d lies far down, among the s bands, which pull its lower mark down to −11.1 eV, and can pull its centre too, which comes out at −3.39 eV, so neither is given as a value.", "Within 1.5 eV of the Fermi level the density of states, per eV and atom and averaged over about 0.1 eV, is highest (8.85) at −0.50 eV. It stays above half of that from −0.62 to −0.38 eV. Within 1.5 eV of the Fermi level it is lowest (0.36) at +0.40 eV.", "The remaining notes are on the crystal's structure and ground state.", "The crystal lies 9 meV per atom above another structure of this formula, one from the Materials Project in space group Cmcm.", "r²SCAN+rVV10 can choose the wrong magnetic order in a metal."]}, "run_times": {"this_property": ["Our DFT code, r²SCAN+rVV10 single point with density of states (12 atoms, 8×8×8 k-mesh, 14×14×14 k-mesh for the density of states, spin-polarised): 6.8 min on 16 vCPUs (AMD EPYC)."]}}